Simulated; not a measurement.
{"formula": "La2AgScTe5", "space_group": "Cmc2_1", "property": "electric field gradients and quadrupole couplings", "method": {"name": "r²SCAN+rVV10", "program": "dft", "known_error": "In our tests on 74 crystals, 83 quadrupole couplings of various elements lay typically 10% from the measured ones, and within 25% four times in five, though small ones can be far off."}, "notes": ["The gradients are for atoms at rest. Vzz is the tensor's principal value of largest size. A coupling is the size of eQVzz/h, for the isotope's tabulated quadrupole moment Q (Stone, IAEA, INDC(NDS)-0833, 2021). A site's number counts its element's sites in the structure's order.", "Spin–orbit coupling is left out, which can move the gradients at and beside Te. In our tests it moved some heavy elements' by next to nothing, and Bi's in Bi₂Se₃ by over half.", "The remaining notes are on the crystal's structure and ground state.", "r²SCAN+rVV10 puts Cu's and Ag's filled d levels too high, so such a compound's gap is typically 0.6 to 1.1 eV too narrow, and can close."], "caution": "Some of these results are doubtful; see the notes after them.", "structure": {"cell": {"a": 4.386, "b": 18.828, "c": 13.091}, "sites": [["Ag", "4a", 0, 0.0702, 0], ["La", "4a", 0, 0.3745, 0.1474], ["La", "4a", 0, 0.3877, 0.7659], ["Sc", "4a", 0, 0.3088, 0.4433], ["Te", "4a", 0, 0.0019, 0.6797], ["Te", "4a", 0, 0.1486, 0.4533], ["Te", "4a", 0, 0.1983, 0.1043], ["Te", "4a", 0, 0.2126, 0.7938], ["Te", "4a", 0, 0.4541, 0.3859]], "relaxed_in": "r²SCAN+rVV10", "starting_structure": "a calculated one from the Alexandria database"}, "values": {"sites": {"Ag": {"Vzz_1e21_V_per_m2": 6.48, "asymmetry": 0.08}, "La1": {"Vzz_1e21_V_per_m2": 4.39, "asymmetry": 0.36, "isotope": "139La", "quadrupole_coupling_size_MHz": 21.9, "highest_NQR_line_MHz": 4.62}, "La2": {"Vzz_1e21_V_per_m2": 5.46, "asymmetry": 0.94, "isotope": "139La", "quadrupole_coupling_size_MHz": 27.2, "highest_NQR_line_MHz": 5.28}, "Sc": {"Vzz_1e21_V_per_m2": -1.75, "asymmetry": 0.34, "Vzz_axis": "towards a neighbouring Te", "isotope": "45Sc", "quadrupole_coupling_size_MHz": 9.33, "highest_NQR_line_MHz": 1.98}, "Te1": {"Vzz_1e21_V_per_m2": 4.7, "asymmetry": 0.67}, "Te2": {"Vzz_1e21_V_per_m2": 6.0, "asymmetry": 0.6}, "Te3": {"Vzz_1e21_V_per_m2": 6.6, "asymmetry": 0.69}, "Te4": {"Vzz_1e21_V_per_m2": -9.02, "asymmetry": 0.51}, "Te5": {"Vzz_1e21_V_per_m2": -10.3, "asymmetry": 0.6}}}, "ground_state": {"method": "r²SCAN+rVV10", "program": "dft", "energy_above_hull_meV_per_atom": 29, "magnetic_order": "none"}, "notes_on_the_results": {"notes": ["Where the asymmetry is near 1, Vzz's sign and axis say little.", "The remaining notes are on the crystal's structure and ground state.", "The ground state's band edges weren't searched for again with spin–orbit coupling, so its gap with that may be too wide."]}, "run_times": {"this_property": ["r²SCAN+rVV10 single point with electric field gradients (18 atoms, 80 k-points): 28 s on 16 vCPUs (AMD EPYC)."]}}